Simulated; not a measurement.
{"formula": "Na3Sr2TaO6", "space_group": "C2/m", "property": "orbital make-up of the electronic states", "method": {"name": "r²SCAN, with Löwdin's projections of the states", "program": "our DFT code", "known_error": "In our tests on 61 crystals, our DFT code and VASP agreed within 0.05 eV on a centre and 1 point on a share nine times in ten, but another choice of orbitals often changes a share by 10 to 60% of itself, and typically moves a centre by 0.1 eV, or by 0.3 for an early metal's d and 0.7 for a metal's p."}, "notes": ["Our DFT code projects the states on free atoms' orbitals, made orthogonal by Löwdin's method, and our own script averages over energy, so counts and shares are approximate.", "A shell's centre is the mean energy of the middle 80% of its filled states, over all its element's atoms, and its marks are the means around their 10% and 90% points. Its count includes its share of the bonds, so a formally empty shell has one too.", "What a shell has below the lowest energy that is counted, as in the 2s bands of N, O and F, is left out, so its count can be short.", "Energies are from the valence-band top, and states are counted down to −12 eV. A shell may have gaps between its marks, so its centre is a mean and needn't be a level. Weight in a distant band can pull a mark far out, and the centre too.", "The shares of the highest filled and the lowest empty state are means over any states that are degenerate with them. Those within 0.3 eV can differ, since a flatter band nearby can outweigh that state.", "The empty d shell of Sr is projected on for the shares, and not for the counts.", "The d shell of Sr is wide enough to take in part of the neighbours' states, so its weight in the filled states can be too high.", "These states are calculated without spin–orbit coupling, which would split Ta 5d.", "The remaining notes are on the crystal's structure and ground state.", "In a wide-gap oxide of Ti, V, Nb, Ta, Mo or W, the gap in r²SCAN is typically 0 to 15% below the measured edge of absorption, by our tests."], "caution": "Some of these results are doubtful; see the notes after them.", "values": {"filled_shells": {"Ta 5d": {"electrons_per_atom": 2.4, "centre_eV": -2.77, "lower_mark_eV": -3.1, "upper_mark_eV": -2.4}, "O 2p": {"electrons_per_atom": 5.2, "centre_eV": -1.33, "lower_mark_eV": -2.9, "upper_mark_eV": -0.2}}, "shares_within_0.3_eV_of_the_valence_band_top_percent": {"O 2p": 95, "Sr 4d": 2, "the rest": 3}, "shares_within_0.3_eV_of_the_conduction_band_bottom_percent": {"Sr 4d": 14, "Ta 5d": 13, "O 2p": 7, "the rest": 66}, "shares_of_the_highest_filled_state_percent": {"O 2p": 98, "the rest": 2}, "shares_of_the_lowest_empty_state_percent": {"Sr 4d": 13, "Ta 5d": 9, "O 2p": 4, "the rest": 75}}, "structure": {"cell": {"a": 5.977, "b": 10.498, "c": 5.799, "beta": 109.74}, "sites": [["Na", "2a", 0, 0, 0], ["Na", "4g", 0, 0.3533, 0], ["Sr", "4h", 0, 0.1683, 0.5], ["Ta", "2d", 0, 0.5, 0.5], ["O", "4i", 0.2863, 0, 0.7046], ["O", "8j", 0.2064, 0.3629, 0.7151]], "relaxed_in": "r²SCAN", "starting_structure": "a calculated one, made by putting other elements into a structure from the Materials Project or the Crystallography Open Database and relaxing it with the learned potential PET-OMat"}, "ground_state": {"method": "r²SCAN", "program": "our DFT code", "energy_above_hull_meV_per_atom": 22, "magnetic_order": "none"}, "notes_on_the_results": {"notes": ["The rest of the states lies in shells that aren't named, such as most elements' outer s, or in no orbital, as between the atoms. At the conduction-band bottom it is so large that the named shells are a poor description. Most metals' empty p shells aren't projected on, so their neighbours' counts and shares take in part of that weight."]}, "run_times": {"this_property": ["Our DFT code, r²SCAN single point with density of states, 2 runs (12 atoms, 5×5×5 k-mesh, 1,210-point k-mesh for the density of states): 18 to 23 s each on 16 vCPUs (AMD EPYC).", "Of these, the runs added for the analysis of the shells (methods run: r²SCAN) used 4.8 vCPU-minutes.", "Of these, the runs added for the analysis of the band edges (methods run: r²SCAN) used 6.1 vCPU-minutes.", "A calculation may also rest on runs that weren't added for it."]}}